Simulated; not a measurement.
{"series": "Capture at the levels of Ga_Al–S_N in wurtzite AlN", "what_changes": "the charge", "about": "These values are gathered from the members' own records, and the series may have further members that aren't given here. A pair of members is compared in the methods that have both. The methods disagree on it if two put it in opposite orders, each by more than any stated margin, and it's otherwise too close to tell if one is within that margin. Signs are counted likewise. A percentage is null where the mean size is within the margin. Agreement between methods doesn't show that they're right.", "quantities": [{"quantity": "the level above the valence band, in eV", "methods_and_checks": ["DFT, in supercells of 120 to 224 sites, with the screened hybrid HSE06, r²SCAN with 1/ε∞ of exact exchange (DD-r²SCAN), the middle-range hybrid HISS and plain r²SCAN. Each has its own band edges and its own curves, along the line between the two charges' minima. A small v is a vacancy. HSE06's levels passed their lab check, missing 55 measured ones, mostly in Si, Ge and GaN, by 0.13 eV on average (10% of the gap), while HISS's and r²SCAN's failed it. HSE06's differences within a host missed by 0.14 eV, nearly their own mean size, its only three in oxides were about 0.4 eV too shallow, and no gate oxide or silicon nitride was checked."], "members": [{"member": "(+1/0)", "HSE06": 5.18, "DD-r²SCAN": 5.69, "HISS": 5.8, "r²SCAN": 4.53}, {"member": "(0/-1)", "HSE06": 5.28, "DD-r²SCAN": 5.93, "HISS": 5.91, "r²SCAN": 4.72}], "agreement": {"margin": 0.03, "all methods": {"on_each_member's_sign": {"agree": 2, "disagree": 0}, "on_each_pair's_order": {"disagree": 0}}, "DD-r²SCAN against HSE06": {"on_each_member's_sign": {"agree": 2, "disagree": 0}, "on_each_pair's_order": {"disagree": 0}, "mean_difference": 0.58, "mean_absolute_difference_as_percent_of_the_mean_size": 11.1, "mean_absolute_difference_in_changes_between_members_as_percent_of_their_mean_size": 140.0}, "HISS against HSE06": {"on_each_member's_sign": {"agree": 2, "disagree": 0}, "on_each_pair's_order": {"disagree": 0}, "mean_difference": 0.625, "mean_absolute_difference_as_percent_of_the_mean_size": 12.0, "mean_absolute_difference_in_changes_between_members_as_percent_of_their_mean_size": 10.0}, "r²SCAN against HSE06": {"on_each_member's_sign": {"agree": 2, "disagree": 0}, "on_each_pair's_order": {"disagree": 0}, "mean_difference": -0.605, "mean_absolute_difference_as_percent_of_the_mean_size": 11.6, "mean_absolute_difference_in_changes_between_members_as_percent_of_their_mean_size": 90.0}}}, {"quantity": "the mean of the two charges' relaxation energies, in eV", "methods_and_checks": ["DFT, in supercells of 120 to 224 sites, with the screened hybrid HSE06, r²SCAN with 1/ε∞ of exact exchange (DD-r²SCAN), the middle-range hybrid HISS and plain r²SCAN. Each has its own band edges and its own curves, along the line between the two charges' minima. A small v is a vacancy. These missed their lab check: 20 in HSE06, mostly in GaN, were too large by 0.17 eV on average (53% of their mean), as an offset and not a factor, though changes within a host were good to 28%."], "members": [{"member": "(+1/0)", "note": "HSE06's, DD-r²SCAN's, HISS's and r²SCAN's rest on an extended curve.", "HSE06": 1.33, "DD-r²SCAN": 1.41, "HISS": 1.43, "r²SCAN": 1.32}, {"member": "(0/-1)", "HSE06": 1.05, "DD-r²SCAN": 1.14, "HISS": 1.2, "r²SCAN": 1.02}], "agreement": {"margin": 0.03, "all methods": {"on_each_member's_sign": {"agree": 2, "disagree": 0}, "on_each_pair's_order": {"disagree": 0}}, "DD-r²SCAN against HSE06": {"on_each_member's_sign": {"agree": 2, "disagree": 0}, "on_each_pair's_order": {"disagree": 0}, "mean_difference": 0.085, "mean_absolute_difference_as_percent_of_the_mean_size": 7.1, "mean_absolute_difference_in_changes_between_members_as_percent_of_their_mean_size": 3.6}, "HISS against HSE06": {"on_each_member's_sign": {"agree": 2, "disagree": 0}, "on_each_pair's_order": {"disagree": 0}, "mean_difference": 0.125, "mean_absolute_difference_as_percent_of_the_mean_size": 10.5, "mean_absolute_difference_in_changes_between_members_as_percent_of_their_mean_size": 17.9}, "r²SCAN against HSE06": {"on_each_member's_sign": {"agree": 2, "disagree": 0}, "on_each_pair's_order": {"disagree": 0}, "mean_difference": -0.02, "mean_absolute_difference_as_percent_of_the_mean_size": 1.7, "mean_absolute_difference_in_changes_between_members_as_percent_of_their_mean_size": 7.1}}}, {"quantity": "the classical barrier to capturing an electron, in eV, where the level is in the gap and the curves give one under 2.5", "methods_and_checks": ["DFT, in supercells of 120 to 224 sites, with the screened hybrid HSE06, r²SCAN with 1/ε∞ of exact exchange (DD-r²SCAN), the middle-range hybrid HISS and plain r²SCAN. Each has its own band edges and its own curves, along the line between the two charges' minima. A small v is a vacancy. These missed their lab check: half of 16 in HSE06 were 0.12 to 2.3 eV where the measured activation energy is under 0.09, so a high one doesn't show that the real capture is slow."], "members": [{"member": "(+1/0)", "note": "HSE06's, DD-r²SCAN's, HISS's and r²SCAN's rest on an extended curve.", "DD-r²SCAN": 0.03, "HISS": 0.07}, {"member": "(0/-1)", "DD-r²SCAN": 0.04, "HISS": 0.05}]}]}